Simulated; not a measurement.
{"formula": "Mg3Cu5", "space_group": "P4/mmm", "property": "plasma frequency and Fermi velocity", "method": {"name": "r²SCAN", "program": "The DFT code and BoltzTraP2 26.3.1", "known_error": "In our tests on 28 metals, its plasma frequencies missed the measured ones by 13% in the median and were mostly too high, most of all in the magnets Fe and FeSn, at 1.7 and 2.6 times the measured."}, "notes": ["BoltzTraP2 interpolated the bands from 1144 irreducible k-points. The sums over the Fermi surface are at 300 K, without spin–orbit coupling. The plasma frequency is Drude's, unscreened. All electrons are taken to have one mean free path λ, which isn't calculated. Correlations that make electrons heavier are left out."], "values": {"plasma_frequency_eV": 7.88, "rms_fermi_velocity_1e5_m_per_s": 10.7, "resistivity_times_mean_free_path_1e-16_ohm_m2": 8.79, "lowest_plasma_frequency_eV": 7.85, "highest_plasma_frequency_eV": 7.9, "resistivity_times_mean_free_path_along_best_axis_1e-16_ohm_m2": 8.48, "resistivity_times_mean_free_path_along_worst_axis_1e-16_ohm_m2": 9.46}, "structure": {"cell": {"a": 3.073, "c": 12.015}, "sites": [["Mg", "1a", 0, 0, 0], ["Mg", "2h", 0.5, 0.5, 0.3671], ["Cu", "1b", 0, 0, 0.5], ["Cu", "2g", 0, 0, 0.2339], ["Cu", "2h", 0.5, 0.5, 0.1341]], "relaxed_in": "r²SCAN", "starting_structure": "a calculated one from the Open Quantum Materials Database"}, "ground_state": {"method": "r²SCAN", "program": "dft", "energy_above_hull_meV_per_atom": 88, "magnetic_order": "none"}, "notes_on_the_results": {"notes": ["The plasma frequency is 7.90 eV in the ab plane and 7.85 along c, with a root mean square of 7.88. On their own k-mesh, these sums have 0.30 states per eV and atom at the Fermi level.", "The resistivity times λ is 8.48 × 10⁻¹⁶ Ω m² in the ab plane and 9.46 along c, with a harmonic mean of 8.79."]}, "run_times": {"this_property": ["r²SCAN single point with band energies, 2 runs (8 atoms, 392 k-points): 18 s (bands at 84 k-points) and 25 s (bands at 180 k-points) on 4 vCPUs (AMD EPYC).", "r²SCAN single point with band energies, 5 runs (8 atoms, 392 k-points): from 11 s (bands at 320 k-points) to 18 s (bands at 432 k-points) on 16 vCPUs (AMD EPYC), summing to 68 s.", "BoltzTraP2, band interpolation and Boltzmann transport, 4 runs (8 atoms, 6 bands): from 10 s (84 irreducible k-points) to 24 s (1,144 irreducible k-points) on 4 vCPUs (AMD EPYC), summing to 61 s.", "Together these used 25 vCPU-minutes."]}}